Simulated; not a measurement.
{"material": "amorphous SiO₂/largely crystalline HfO₂ with an oxide layer of 75% Li and 25% Ba", "family": "dipole layers between amorphous silica and largely crystalline hafnia", "design": {"dopant": "Li", "codopant": "Ba", "share": 25}, "added_cations_1e14_per_cm2": {"Ba": 1.81, "Li": 5.44}, "method": "Learned potentials made this structure. NEP89 quenched the two films, and PET-MAD relaxed them, and then, with every mass set to 25 u, melted the middle of the stack at 5000 K, held it at 3200 K for 4.5 ps, cooled it to 1400 K in 9 ps and then to 100 K, and relaxed it. r²SCAN at 500 eV (PAW, Γ point, dipole correction) then relaxed it for up to 12 steps, towards 0.12 eV/Å. Atoms tagged 0 stayed where the potentials put them, and those tagged 2 moved as one body. The undoped stacks' and crystalline oxides' values were calculated beforehand in the DFT code, with the same PAW files. A threshold shift is the vacuum step of a blank, which is the same stack with a layer of HfO₂, less this stack's.", "check_against_measurements": "This method missed its check: for six elements, differences between mean shifts were 0.32 V off, where 0.25 was allowed and predicting no change gives 0.44. That supports a large change's direction, and not its size. The other quantities are unchecked. No measured shift was compared for Ba. No measured shift was compared for Li.", "limits": "There is no silicon channel, gate metal or fixed charge, and the layer was put at the interface by hand. The potentials have no explicit long-range electrostatics. PET-MAD's energies favour large dipoles more than r²SCAN's do, so it probably exaggerates differences between layers. The slab's free faces can set its gap. The melt's height is fixed by an assumed volume for each oxide, which the added thickness mostly repeats.", "note": "This is one small glass. Its step scatters from glass to glass by 0.6 to 1.2 V, depending on the layer, so only the mean of many is a prediction. A state's shares are as the DFT code divides it among the atoms, and another division would give other shares.", "zero_of_the_shifts": "The blank only adds HfO₂ to HfO₂, which should shift nothing, yet its vacuum step lies 0.26 ± 0.05 V from that of the stack with no layer, for an unknown cause. So the zero of these shifts is unsure by about that much, and those from the blank were mostly more negative than the measured ones.", "threshold_shift_of_all_cells_V": {"mean": -1.077, "standard_error": 0.077, "cells": 126, "mean_from_the_stack_with_no_layer": -0.805}, "r2SCAN": {"vacuum_step_hafnia_less_silica_eV": -1.761, "slab_gap_eV": 3.654, "highest_filled_state_shares": {"Si": 0.04, "O": 0.94, "Hf": 0.0, "Li": 0.02, "Ba": 0.0}, "lowest_empty_state_shares": {"Si": 0.0, "O": 0.46, "Hf": 0.54, "Li": 0.0, "Ba": 0.0}, "threshold_shift_V": -0.331, "largest_force_left_eV_per_angstrom": 0.063, "dopants": {"Ba": {"effective_coordination_number": 5.47, "oxygen_bond_angstrom": 2.718, "share_of_its_oxygens_on_Si": 0.58, "share_of_its_oxygens_on_Hf": 0.58}, "Li": {"effective_coordination_number": 3.14, "oxygen_bond_angstrom": 1.946, "share_of_its_oxygens_on_Si": 0.89, "share_of_its_oxygens_on_Hf": 0.42}}, "Si_O_Si_bridges": 39, "oxygens_on_one_Si": 18, "O_O_bonds": 0}, "structure_from_the_learned_potentials": {"cell_angstrom": [10.5, 10.5, 28.0], "elements": "Si O Si Si Si O O O O Si O O Si O O O O O Si O O Si O O Si Si O Si O Si O O O O Si O O Si O Si O O O Si Si O Si Si Si O Si O O O Si O O O O O O O O Si O O O O O Si O O O Hf Hf Hf Hf Hf Hf O Hf O Hf O O O O O Hf Hf O O O O Hf O O O Hf O O O O O Hf O O O O Hf Hf Hf Hf O O O O O O O O Hf O Hf O O O Hf O O O O Hf O O O O Hf O Hf O O Hf O O O O Li Li Li O Ba O Li Li Ba Li", "tags": "1111011000111011111000110010011000100100011110010011110001100100001101111212212111112121222112222111121212112122121122111121122111221122222212221111111111111", "positions_angstrom": [[8.999, 8.685, 11.896], [9.551, 10.209, 11.803], [7.483, 7.593, 14.318], [2.518, 7.643, 9.472], [8.864, 7.868, 6.368], [10.125, 2.3, 11.874], [1.867, 6.942, 10.748], [5.533, 2.681, 6.705], [7.373, 4.471, 6.065], [2.384, 2.802, 8.92], [2.543, 8.118, 13.381], [9.628, 4.323, 10.107], [6.103, 4.816, 13.948], [10.433, 10.126, 8.596], [5.249, 10.489, 10.565], [8.83, 1.308, 9.795], [8.448, 8.355, 10.426], [3.205, 1.622, 9.664], [7.524, 7.634, 9.303], [9.747, 3.645, 5.416], [7.304, 3.575, 8.509], [9.928, 2.061, 5.796], [7.275, 6.055, 13.678], [10.085, 7.624, 12.453], [4.35, 5.27, 8.825], [6.373, 3.944, 7.215], [3.384, 8.959, 9.886], [0.784, 9.171, 7.584], [3.167, 4.187, 8.706], [0.529, 4.852, 15.44], [0.777, 4.689, 12.093], [6.188, 0.344, 5.686], [8.029, 0.079, 7.532], [1.421, 7.861, 8.269], [0.196, 3.628, 11.074], [2.064, 2.247, 7.457], [4.922, 0.519, 8.039], [5.851, 3.862, 11.047], [10.311, 8.581, 6.447], [8.949, 4.845, 6.198], [3.718, 6.763, 8.904], [1.433, 5.809, 14.459], [7.8, 8.607, 13.024], [8.139, 4.569, 9.524], [4.758, 1.17, 9.581], [1.906, 10.106, 6.9], [2.13, 1.106, 6.324], [8.936, 1.188, 11.426], [5.07, 1.144, 6.539], [5.334, 5.141, 7.556], [4.924, 8.862, 10.47], [5.084, 8.345, 11.95], [5.406, 4.188, 12.582], [7.58, 6.066, 9.552], [7.746, 10.481, 5.926], [3.649, 1.097, 5.74], [9.071, 6.394, 5.692], [5.082, 5.019, 10.223], [7.438, 4.055, 10.979], [9.815, 1.931, 7.425], [0.899, 1.515, 5.325], [5.47, 2.452, 10.303], [9.45, 4.824, 7.755], [9.256, 0.728, 8.364], [8.181, 7.773, 7.852], [7.981, 8.925, 5.486], [4.921, 5.596, 14.786], [7.632, 1.493, 12.242], [8.751, 1.072, 5.209], [2.238, 9.338, 14.42], [6.026, 8.236, 9.421], [1.11, 3.03, 9.846], [9.093, 0.931, 14.626], [7.028, 8.997, 22.362], [1.68, 7.517, 17.342], [8.778, 6.413, 21.263], [5.275, 1.161, 21.261], [3.606, 5.088, 18.613], [5.275, 6.411, 21.264], [5.128, 0.041, 18.81], [4.102, 8.783, 19.153], [6.857, 3.589, 14.61], [9.938, 9.978, 15.419], [1.478, 8.644, 15.718], [1.774, 10.292, 22.732], [1.81, 6.312, 19.145], [0.03, 5.004, 20.784], [10.43, 8.228, 18.099], [0.027, 9.0, 22.363], [1.775, 6.411, 21.268], [0.023, 10.254, 20.779], [1.472, 1.105, 19.144], [3.194, 6.194, 16.895], [3.524, 10.249, 20.777], [0.026, 3.748, 22.365], [7.027, 2.274, 20.973], [1.774, 2.598, 22.788], [1.573, 3.652, 15.829], [7.195, 10.353, 18.337], [3.638, 10.103, 14.826], [2.256, 9.022, 18.606], [8.777, 7.849, 22.79], [8.802, 9.749, 17.171], [5.275, 10.29, 22.734], [4.476, 0.14, 16.654], [0.027, 7.53, 20.973], [7.247, 6.205, 16.662], [10.113, 3.275, 17.878], [8.774, 10.29, 22.738], [0.16, 4.925, 18.706], [8.777, 1.162, 21.262], [3.526, 8.998, 22.361], [1.509, 2.292, 17.404], [1.776, 7.851, 22.791], [3.353, 1.652, 16.96], [4.405, 8.595, 17.129], [7.028, 10.248, 20.777], [3.525, 7.524, 20.976], [9.623, 4.371, 14.904], [8.81, 0.815, 19.15], [1.03, 10.337, 14.012], [5.321, 6.66, 16.602], [0.026, 2.282, 20.97], [8.545, 7.518, 17.479], [8.991, 6.124, 18.974], [7.027, 7.524, 20.974], [8.773, 5.04, 22.734], [1.276, 6.665, 12.606], [6.365, 0.667, 16.618], [0.496, 0.558, 16.811], [5.276, 2.598, 22.787], [3.522, 4.997, 20.781], [0.046, 10.232, 18.63], [5.159, 4.684, 17.517], [7.024, 4.998, 20.779], [3.525, 2.275, 20.974], [5.274, 5.039, 22.737], [3.525, 3.746, 22.364], [8.778, 2.599, 22.79], [1.773, 1.163, 21.259], [2.062, 3.823, 18.63], [5.276, 7.849, 22.788], [7.026, 3.746, 22.362], [1.776, 5.041, 22.744], [8.784, 7.958, 15.289], [7.015, 8.408, 18.358], [6.059, 8.03, 14.956], [8.105, 2.35, 13.922], [10.357, 3.514, 8.409], [3.093, 4.96, 15.302], [0.327, 5.867, 16.822], [5.89, 0.021, 13.228], [4.831, 6.815, 19.07], [8.86, 5.004, 13.415], [0.216, 1.461, 13.593], [7.605, 3.603, 16.999], [4.51, 7.553, 13.476]]}, "structure_after_r2SCAN": {"cell_angstrom": [10.5, 10.5, 28.0], "elements": "Si O Si Si Si O O O O Si O O Si O O O O O Si O O Si O O Si Si O Si O Si O O O O Si O O Si O Si O O O Si Si O Si Si Si O Si O O O Si O O O O O O O O Si O O O O O Si O O O Hf Hf Hf Hf Hf Hf O Hf O Hf O O O O O Hf Hf O O O O Hf O O O Hf O O O O O Hf O O O O Hf Hf Hf Hf O O O O O O O O Hf O Hf O O O Hf O O O O Hf O O O O Hf O Hf O O Hf O O O O Li Li Li O Ba O Li Li Ba Li", "tags": "1111011000111011111000110010011000100100011110010011110001100100001101111212212111112121222112222111121212112122121122111121122111221122222212221111111111111", "positions_angstrom": [[8.884, 8.548, 11.885], [9.349, 10.112, 11.857], [7.25, 7.205, 14.184], [2.491, 7.603, 9.482], [8.864, 7.868, 6.368], [10.144, 2.12, 11.814], [1.78, 6.835, 10.687], [5.533, 2.681, 6.705], [7.373, 4.471, 6.065], [2.384, 2.802, 8.92], [2.404, 7.766, 13.316], [9.605, 4.27, 10.186], [5.874, 4.451, 13.948], [10.433, 10.126, 8.596], [5.212, 10.48, 10.581], [8.764, 1.26, 9.786], [8.391, 8.318, 10.391], [3.21, 1.64, 9.693], [7.467, 7.608, 9.274], [9.747, 3.645, 5.416], [7.304, 3.575, 8.509], [9.928, 2.061, 5.796], [7.005, 5.684, 13.56], [10.002, 7.488, 12.376], [4.35, 5.27, 8.825], [6.373, 3.944, 7.215], [3.332, 8.911, 9.968], [0.784, 9.171, 7.584], [3.167, 4.187, 8.706], [0.176, 4.387, 15.12], [1.01, 4.431, 11.969], [6.188, 0.344, 5.686], [8.029, 0.079, 7.532], [1.421, 7.861, 8.269], [0.211, 3.454, 11.032], [2.064, 2.247, 7.457], [4.922, 0.519, 8.039], [5.817, 3.782, 11.001], [10.311, 8.581, 6.447], [8.949, 4.845, 6.198], [3.718, 6.763, 8.904], [1.15, 5.492, 14.39], [7.682, 8.327, 13.004], [8.142, 4.552, 9.526], [4.75, 1.143, 9.568], [1.906, 10.106, 6.9], [2.13, 1.106, 6.324], [8.852, 1.12, 11.408], [5.07, 1.144, 6.539], [5.334, 5.141, 7.556], [4.891, 8.854, 10.516], [5.065, 8.363, 12.002], [5.265, 3.871, 12.523], [7.563, 6.039, 9.52], [7.746, 10.481, 5.926], [3.649, 1.097, 5.74], [9.071, 6.394, 5.692], [5.067, 4.991, 10.23], [7.402, 4.084, 11.007], [9.815, 1.931, 7.425], [0.899, 1.515, 5.325], [5.538, 2.428, 10.151], [9.45, 4.824, 7.755], [9.256, 0.728, 8.364], [8.181, 7.773, 7.852], [7.981, 8.925, 5.486], [4.669, 5.194, 14.763], [7.594, 1.568, 12.224], [8.751, 1.072, 5.209], [1.996, 8.973, 14.326], [5.974, 8.209, 9.441], [1.025, 2.903, 9.732], [8.74, 0.484, 14.541], [6.632, 8.379, 22.158], [1.276, 6.924, 17.064], [8.382, 5.795, 21.059], [4.88, 0.543, 21.056], [3.187, 4.535, 18.41], [4.88, 5.793, 21.06], [4.76, -0.513, 18.684], [3.664, 8.227, 18.966], [6.574, 3.196, 14.634], [9.604, 9.49, 15.236], [1.218, 8.235, 15.586], [1.379, 9.674, 22.527], [1.397, 5.748, 18.931], [-0.365, 4.386, 20.579], [10.06, 7.637, 17.886], [-0.369, 8.382, 22.158], [1.38, 5.793, 21.063], [-0.373, 9.636, 20.574], [1.088, 0.539, 18.944], [2.862, 5.681, 16.732], [3.129, 9.631, 20.572], [-0.369, 3.13, 22.16], [6.632, 1.656, 20.768], [1.378, 1.98, 22.584], [1.135, 3.136, 15.588], [6.832, 9.743, 18.156], [3.392, 9.733, 14.709], [1.831, 8.426, 18.409], [8.382, 7.231, 22.585], [8.437, 9.177, 16.994], [4.88, 9.672, 22.529], [4.128, -0.318, 16.558], [-0.368, 6.912, 20.768], [6.93, 5.587, 16.502], [9.696, 2.722, 17.672], [8.379, 9.672, 22.533], [-0.245, 4.368, 18.489], [8.382, 0.544, 21.058], [3.131, 8.38, 22.157], [1.094, 1.771, 17.188], [1.38, 7.233, 22.587], [2.975, 1.176, 16.835], [4.01, 8.122, 16.964], [6.633, 9.63, 20.573], [3.13, 6.906, 20.771], [9.393, 3.931, 14.305], [8.429, 0.216, 18.967], [0.77, 9.944, 13.916], [5.054, 6.217, 16.582], [-0.37, 1.664, 20.765], [8.206, 6.928, 17.26], [8.593, 5.551, 18.804], [6.632, 6.906, 20.769], [8.378, 4.422, 22.53], [1.136, 6.413, 12.499], [6.028, 0.217, 16.521], [0.108, 0.032, 16.649], [4.881, 1.98, 22.582], [3.127, 4.379, 20.577], [-0.304, 9.641, 18.439], [4.793, 4.141, 17.425], [6.628, 4.38, 20.574], [3.13, 1.657, 20.769], [4.879, 4.421, 22.532], [3.129, 3.128, 22.16], [8.382, 1.981, 22.586], [1.378, 0.545, 21.054], [1.642, 3.27, 18.424], [4.881, 7.231, 22.583], [6.631, 3.128, 22.158], [1.38, 4.423, 22.539], [8.571, 7.402, 15.158], [6.569, 7.785, 18.021], [5.875, 7.654, 14.908], [8.195, 2.321, 14.047], [10.39, 3.521, 8.352], [2.816, 4.591, 15.083], [-0.133, 5.297, 16.582], [5.99, 0.028, 13.368], [4.448, 6.273, 18.873], [8.38, 4.534, 12.807], [0.031, 1.068, 13.496], [7.061, 3.01, 17.107], [4.378, 7.557, 13.462]]}, "run_times": ["melt and quench of 2 cells with the learned potential PET-MAD, 64 runs (157 atoms): 1,957 to 4,808 s each on 4 vCPUs (AMD EPYC, Intel Xeon).", "r²SCAN relaxation, 126 runs (157 atoms): 85 to 944 s each on 16 vCPUs (AMD EPYC, Intel Xeon).", "HSE06 single point, 4 runs (157 atoms): 383 to 562 s each on 16 vCPUs (AMD EPYC)."]}